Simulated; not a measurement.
{"subject": "Diffusion of one Sb adatom at a B step (with a triangular microfacet) of Zn(0001)", "series": ["Adatoms at a B step (with a triangular microfacet) of Zn(0001), in which the adatom changes", "Sb adatoms at a B step (with a triangular microfacet) of metals' close-packed faces, in which the substrate's metal changes"], "substrate": "The cell has Zn₁₀₈ and one adatom, in 7.78 × 18.63 Å at 90°, and is 25.9 Å high. It was cut from the hcp crystal (a = 2.594 Å in r²SCAN+rVV10, and r²SCAN+rVV10's c/a of 1.881), with close-packed rows along x, and its lowest 54 atoms are held. The slab is the vicinal (1 0 -1 8) face, whose straight steps have no kinks and lie only four or five rows apart. The clean slab was relaxed in each semilocal method, also from one random shake, which found nothing lower by over 0.02 eV. No other reconstruction was tried, whatever the real face does.", "method": {"r²SCAN+rVV10": "Plane-wave PAW in the DFT code, with a cutoff of 450 eV (the middle of a smooth one), 4 × 2 k-points shifted off Γ, Gaussian smearing of 0.15 eV extrapolated to zero, and a dipole correction. Sites and saddles were run without spin, unless a test of each found a lower magnetic state. Each site and saddle is converged to 0.03 eV/Å on DFT's own forces, and each saddle's DFT curvature along its path is negative or nearly zero, unless a doubt says otherwise. Forces had an SCF tolerance of 1e-6 eV an atom, which is looser than the default. Each energy had the default, and the program's search for lower electronic states.", "PBEsol": "Converged in the same way at its own lattice constant (+0.1%), with a cutoff of 420 eV. Its points began at r²SCAN+rVV10's, and it had no search of its own for other sites or paths.", "RPBE": "Converged in the same way at its own lattice constant (+3.2%), with a cutoff of 420 eV. r²SCAN+rVV10's points didn't give its barriers, so it had a search of its own, from those paths.", "search": "The learned potential PET-MAD-S v1.6.0 and then PET-OMAD-S v1.0.0, corrected to this case's 20 r²SCAN+rVV10 points, proposed the structures. From 18 unlike places it found 3 sites and traced 2 paths between sites. Exchange with the surface's atoms isn't covered. Every energy here is DFT's, but which sites a saddle joins, and the stability of each point in other directions, rest on that corrected potential.", "left_out": "The energies have no zero-point or thermal part, and no spin–orbit coupling. The cell is neutral, and the surface has no defects but those named."}, "known_errors": ["Against 5 measured barriers along steps, r²SCAN+rVV10's median error is 35% (0.27 eV), and against 10 measured Ehrlich–Schwoebel barriers it is 0.15 eV (120% of their mean size), with 0.68 eV the worst. PBEsol's are 39% and 136%, and RPBE's 30% and 98%. Always guessing the median measured value would err by 18% and 0.05 eV (44%), so both miss our marks. It was noticed afterwards that one measured descent probably counts from a trap at the step's brink. Counted so, r²SCAN+rVV10's median error falls to 0.10 eV (85%), which still misses. Real steps have kinks, at which descent can be easier. On flat faces, mostly of metals, r²SCAN+rVV10's barriers have a median error of 26% against 87 measurements, which misses our mark of 20%.", "Against 26 measured adsorption energies of metal atoms, nearly all on metals, r²SCAN+rVV10's median error is 26% (0.53 eV; always guessing the measured median gives 15%), and it binds too strongly in 21. That misses our mark of 10%.", "A harder search from other starts, begun on another potential, was made for 7 random cases of this sort (1 slower one had not ended, and may do worse). It changed none of 27 barriers by over 0.03 eV, and 1 more had a value in only one of the searches. Rearranged structures are only met by chance, and it met one over 0.1 eV below the usual search's lowest in none of those cases.", "In 4 random cases at steps, one more layer with a finer k-mesh and more vacuum changed barriers by a mean of 0.02 eV (4% of their mean size) and at most 0.05 eV, and adsorption energies by a mean of 0.01 eV (1% or less of their mean size) and at most 0.01 eV. It changed one case's Ehrlich–Schwoebel barriers by more, from +0.09 to -0.06 eV by a hop, and from -0.07 to -0.16 by exchange. Wider terraces weren't tried. "], "meanings": "An adsorption energy is from the clean slab and the free atom, and is negative where the atom binds. The terrace's hop runs along the step, between the first and second rows behind the edge's own. A barrier for descending counts from the lowest site at the brink, or from the terrace's if the brink has none. An Ehrlich–Schwoebel barrier is the descent's saddle less that of the terrace's hop. In an exchange the adatom takes the place of an atom of the edge, and pushes it out to the step's foot. Exchange on the terrace and along the foot isn't covered, though on some (100) faces it is the terrace's easier move.", "doubts": ["Some of these results are doubtful; see the notes after them."], "energies_eV": {"barrier for hopping on the terrace": {"r²SCAN+rVV10": 0.077, "PBEsol": 0.066}, "adsorption energy in the rearranged structure": {"r²SCAN+rVV10": -3.198}}, "not_found": ["r²SCAN+rVV10 has no barrier for hopping along the step's foot, as its search found no stable site or no path for that.", "RPBE has no barrier for hopping along the step's foot, as its search found no stable site or no path for that.", "r²SCAN+rVV10 has no barrier for descending by a hop, as its search found no stable site or no path for that.", "RPBE has no barrier for descending by a hop, as its search found no stable site or no path for that."], "rates_per_second": {"about": "At 25, 100, 250 and 400 °C, for crossing one copy of that saddle from the site that its barrier counts from, by transition-state theory with no tunnelling or recrossing. Every method takes r²SCAN+rVV10's prefactors, which treat the adatom alone, on a held slab, as a quantum harmonic oscillator. The prefactors haven't been checked against measurements, and an error of 0.1 eV in a barrier changes a rate 49-fold at 25 °C and 5.6-fold at 400 °C.", "hopping on the terrace": {"prefactor": "2.0e12, 2.0e12, 1.9e12, 1.9e12 (from vibrations of 1.9, 2.7 and 4.3 THz at the site, and 2.6 and 4.4 THz across the saddle)", "note": "The barrier is under 3 kT from 25 °C in r²SCAN+rVV10 and PBEsol, and from 100 °C in RPBE. The motion is then no longer by separate hops, and the rate is only a scale.", "r²SCAN+rVV10": "9.8e10, 1.8e11, 3.5e11, 5.2e11", "PBEsol": "1.5e11, 2.5e11, 4.5e11, 6.2e11", "RPBE": "8.7e10, 1.6e11, 3.3e11, 4.9e11", "fastest_over_slowest": "1.7, 1.5, 1.4, 1.3"}}, "sites_and_saddles_in_r²SCAN+rVV10": {"terrace site": {"nearest_neighbours_A": "1 Zn at 2.59, 1 Zn at 2.61, 1 Zn at 2.78, 1 Zn at 2.82", "distance_beyond_the_edge's_row_A": -3.25, "height_over_the_edge's_row_A": 2.06, "most_displaced_atom_of_the_slab": "Zn, by 0.37 Å", "adatom's_Bader_charge_e": -0.23, "adatom's_Hirshfeld_moment_muB": 0.0, "change_in_the_work_function_eV": 0.06, "atoms_around_the_adatom_A": "Sb 0.00 0.00 0.00; Zn 0.80 1.84 -1.65; Zn -0.75 -0.75 -2.38; Zn 1.93 -0.67 -1.89; Zn -1.88 1.52 -1.45; Zn 0.63 -2.83 -2.74; Zn -3.32 -0.63 -2.19; Zn 3.34 1.59 -1.65; Zn -0.61 3.92 -1.09"}, "saddle on the terrace": {"energy_over_the_terrace_site_eV": 0.077, "nearest_neighbours_A": "1 Zn at 2.57, 2 Zn at 2.64", "distance_beyond_the_edge's_row_A": -3.26, "height_over_the_edge's_row_A": 2.07, "most_displaced_atom_of_the_slab": "Zn, by 0.40 Å", "adatom's_Bader_charge_e": -0.2, "adatom's_Hirshfeld_moment_muB": 0.0, "change_in_the_work_function_eV": 0.07, "adatom's_rough_share_of_the_motion_along_the_path": 0.6, "atoms_around_the_adatom_A": "Sb 0.00 0.00 0.00; Zn 0.00 1.88 -1.76; Zn -1.37 -0.73 -2.14; Zn 1.37 -0.73 -2.14; Zn -2.58 1.54 -1.56; Zn 2.58 1.54 -1.56; Zn 0.00 -2.83 -2.77"}, "rearranged structure": {"energy_over_the_terrace_site_eV": -0.908, "nearest_neighbours_A": "2 Zn at 2.65, 2 Zn at 2.68", "distance_beyond_the_edge's_row_A": 1.87, "height_over_the_edge's_row_A": 1.44, "most_displaced_atom_of_the_slab": "Zn, by 1.55 Å, with its neighbours 1 Zn at 2.54, 1 Zn at 2.56, 1 Zn at 2.59, 1 Zn at 2.63, 1 Zn at 2.64, 1 Zn at 2.68, 1 Sb at 2.68, 1 Zn at 2.71 Å", "adatom's_Bader_charge_e": -0.28, "adatom's_Hirshfeld_moment_muB": 0.0, "change_in_the_work_function_eV": 0.15, "atoms_around_the_adatom_A": "Sb 0.00 0.00 0.00; Zn -1.36 -1.56 -1.66; Zn 1.36 -1.56 -1.66; Zn 1.34 1.12 -2.03; Zn -1.34 1.12 -2.04; Zn 0.00 0.03 -4.02"}}, "clean_surface": {"work_function_eV": {"r²SCAN+rVV10": 4.28, "PBEsol": 4.26, "RPBE": 3.95}}, "free_atom": {"moment_muB": {"r²SCAN+rVV10": 3.0, "PBEsol": 3.0, "RPBE": 3.0}}, "notes_on_the_results": {"doubts": ["At the rearranged structure an atom far from the adatom has moved by 1.0 Å, so its energy probably depends on the cell's size."]}, "run_times": ["r²SCAN+rVV10 relaxation of a bulk metal in the DFT code (2 atoms): 10 s on 8 vCPUs (AMD EPYC).", "r²SCAN+rVV10 relaxation of a clean slab (108 atoms): 412 s on 16 vCPUs (AMD EPYC).", "search for sites and paths on the learned potential PET-MAD-S v1.6.0 (109 atoms): 322 s on 8 vCPUs (Intel Xeon).", "r²SCAN+rVV10 single points that steer the search in the DFT code, 3 runs (109 atoms): 16 to 19 s each on one H100.", "search for sites and paths on the learned potential PET-OMAD-S v1.0.0, corrected to the DFT points so far, 5 runs (109 atoms): 87 to 210 s each on 8 vCPUs (AMD EPYC, Intel Xeon).", "r²SCAN+rVV10 points that settle a minimum, and its search for lower states, in the DFT code, 2 runs (109 atoms): 41 to 44 s each on one H100.", "r²SCAN+rVV10 points that settle a saddle, and its search for lower states, in the DFT code, 2 runs (109 atoms): 34 to 42 s each on one H100.", "r²SCAN+rVV10 single point of a clean slab, with the search for lower states, in the DFT code (108 atoms): 334 s on 16 vCPUs (AMD EPYC).", "r²SCAN+rVV10 states of a free atom in the DFT code (1 atoms): 40 s on 8 vCPUs (AMD EPYC).", "r²SCAN+rVV10 single points for the adatom's vibrations in the DFT code, 2 runs (109 atoms): 25 to 28 s each on one H100.", "PBEsol relaxation of a bulk metal in the DFT code (2 atoms): 8 s on 8 vCPUs (AMD EPYC).", "PBEsol relaxation of a clean slab, 2 runs (108 atoms): 30 to 215 s each on 16 vCPUs (AMD EPYC).", "PBEsol single point of a clean slab, with the search for lower states, in the DFT code (108 atoms): 244 s on 16 vCPUs (AMD EPYC).", "PBEsol states of a free atom in the DFT code (1 atoms): 12 s on 8 vCPUs (AMD EPYC).", "PBEsol points that settle a minimum, and its search for lower states, in the DFT code (109 atoms): 26 s on one H100.", "PBEsol points that settle a saddle, and its search for lower states, in the DFT code, 2 runs (109 atoms): 26 to 33 s each on one H100.", "RPBE relaxation of a bulk metal in the DFT code (2 atoms): 8 s on 8 vCPUs (AMD EPYC).", "RPBE relaxation of a clean slab, 2 runs (108 atoms): 67 to 287 s each on 16 vCPUs (AMD EPYC).", "RPBE single point of a clean slab, with the search for lower states, in the DFT code (108 atoms): 259 s on 16 vCPUs (AMD EPYC).", "RPBE states of a free atom in the DFT code (1 atoms): 14 s on 8 vCPUs (AMD EPYC).", "RPBE points that settle a minimum, and its search for lower states, in the DFT code, 2 runs (109 atoms): 29 to 43 s each on one H100.", "RPBE points that settle a saddle, and its search for lower states, in the DFT code, 2 runs (109 atoms): 38 to 46 s each on one H100.", "RPBE single points that steer the search in the DFT code (109 atoms): 9 s on one H100.", "search for sites and paths on the learned potential PET-OMat-S v1.0.0, corrected to the DFT points so far, 2 runs (109 atoms): 71 to 151 s each on 8 vCPUs (AMD EPYC, Intel Xeon)."]}